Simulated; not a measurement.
{"formula": "Cs2S", "space_group": "Pnma", "property": "infrared spectrum", "method": {"name": "r²SCAN+rVV10, from the harmonic vibrations at Γ and the Born charges, with the response to a field in r²SCAN", "program": "dft", "known_error": "In our tests of r²SCAN on 200 measured infrared and Raman lines of 41 crystals, half of the frequencies were within 1.6% and nine in ten within 7%, soft ones worst, but no intensity was compared with a measurement."}, "notes": ["By symmetry, the optical modes are 6Ag + 3B1g + 6B2g + 3B3g, seen in Raman spectra alone; 5B1u + 2B2u + 5B3u, seen in infrared spectra alone; and 3Au, seen in neither.", "Only a few kinds of bond are examined in naming a mode's motion, so it may also stretch others.", "The lines are at their harmonic, transverse frequencies. Stability away from Γ wasn't calculated. Intensities are areas, averaged over directions and for a mole of the formula as it's written. A relative one has the largest as 100, and is null where symmetry forbids the line. Brackets give the direction of the field that is absorbed. Only the main shares of the kinetic energy are given.", "The remaining notes are on the crystal's structure and ground state.", "The gap in r²SCAN+rVV10 is typically 20 to 30% too narrow, by our tests."], "caution": "Some of these results are doubtful; see the notes after them.", "structure": {"cell": {"a": 8.416, "b": 5.356, "c": 10.377}, "sites": [["Cs", "4c", 0.0268, 0.25, 0.1769], ["Cs", "4c", 0.1495, 0.25, 0.5731], ["S", "4c", 0.2419, 0.25, 0.8897]], "relaxed_in": "r²SCAN+rVV10", "starting_structure": "a measured one from the Crystallography Open Database"}, "values": {"infrared_active_lines": 12, "strongest_line_cm-1": 137, "its_intensity_km_per_mol": 182, "total_intensity_km_per_mol": 583, "highest_polar_longitudinal_frequency_cm-1": 214, "lines": [{"frequency_cm-1": 32, "symmetry": "Au", "relative_intensity": null, "raman_active": false, "kinetic_energy": "Cs 90%"}, {"frequency_cm-1": 37, "symmetry": "B1u (∥ c)", "relative_intensity": 1, "raman_active": false, "kinetic_energy": "Cs 95%"}, {"frequency_cm-1": 39, "symmetry": "B3u (∥ a)", "relative_intensity": 1, "raman_active": false, "kinetic_energy": "Cs 97%"}, {"frequency_cm-1": 39, "symmetry": "Ag", "relative_intensity": null, "raman_active": true, "kinetic_energy": "Cs 94%"}, {"frequency_cm-1": 44, "symmetry": "B1g", "relative_intensity": null, "raman_active": true, "kinetic_energy": "Cs 99%"}, {"frequency_cm-1": 45, "symmetry": "B3g", "relative_intensity": null, "raman_active": true, "kinetic_energy": "Cs 94%"}, {"frequency_cm-1": 46, "symmetry": "Ag", "relative_intensity": null, "raman_active": true, "kinetic_energy": "Cs 99%"}, {"frequency_cm-1": 48, "symmetry": "B2g", "relative_intensity": null, "raman_active": true, "kinetic_energy": "Cs 100%"}, {"frequency_cm-1": 54, "symmetry": "Au", "relative_intensity": null, "raman_active": false, "kinetic_energy": "Cs 96%"}, {"frequency_cm-1": 55, "symmetry": "Ag", "relative_intensity": null, "raman_active": true, "kinetic_energy": "Cs 92%"}, {"frequency_cm-1": 59, "symmetry": "B3g", "relative_intensity": null, "raman_active": true, "kinetic_energy": "Cs 92%"}, {"frequency_cm-1": 59, "symmetry": "B1g", "relative_intensity": null, "raman_active": true, "kinetic_energy": "Cs 83%, S 17%"}, {"frequency_cm-1": 62, "symmetry": "B2g", "relative_intensity": null, "raman_active": true, "kinetic_energy": "Cs 99%"}, {"frequency_cm-1": 62, "symmetry": "B3u (∥ a)", "relative_intensity": 0, "raman_active": false, "kinetic_energy": "Cs 99%"}, {"frequency_cm-1": 63, "symmetry": "B2u (∥ b)", "relative_intensity": 6, "raman_active": false, "kinetic_energy": "Cs 96%"}, {"frequency_cm-1": 66, "symmetry": "B1u (∥ c)", "relative_intensity": 3, "raman_active": false, "kinetic_energy": "Cs 95%"}, {"frequency_cm-1": 67, "symmetry": "B2g", "relative_intensity": null, "raman_active": true, "kinetic_energy": "Cs 100%"}, {"frequency_cm-1": 70, "symmetry": "Ag", "relative_intensity": null, "raman_active": true, "kinetic_energy": "Cs 96%"}, {"frequency_cm-1": 74, "symmetry": "B1u (∥ c)", "relative_intensity": 0, "raman_active": false, "kinetic_energy": "Cs 100%"}, {"frequency_cm-1": 77, "symmetry": "B2g", "relative_intensity": null, "raman_active": true, "kinetic_energy": "Cs 98%"}, {"frequency_cm-1": 80, "symmetry": "B3u (∥ a)", "relative_intensity": 0, "raman_active": false, "kinetic_energy": "Cs 98%"}, {"frequency_cm-1": 120, "symmetry": "B3u (∥ a)", "relative_intensity": 95, "raman_active": false, "kinetic_energy": "S 88%", "motion": "stretches Cs–S"}, {"frequency_cm-1": 122, "symmetry": "Ag", "relative_intensity": null, "raman_active": true, "kinetic_energy": "S 91%", "motion": "stretches Cs–S"}, {"frequency_cm-1": 129, "symmetry": "B1u (∥ c)", "relative_intensity": 26, "raman_active": false, "kinetic_energy": "S 92%", "motion": "stretches Cs–S"}, {"frequency_cm-1": 134, "symmetry": "B1g", "relative_intensity": null, "raman_active": true, "kinetic_energy": "S 81%, Cs 19%", "motion": "stretches Cs–S"}, {"frequency_cm-1": 137, "symmetry": "B2u (∥ b)", "relative_intensity": 100, "raman_active": false, "kinetic_energy": "S 86%", "motion": "stretches Cs–S"}, {"frequency_cm-1": 139, "symmetry": "Au", "relative_intensity": null, "raman_active": false, "kinetic_energy": "S 86%", "motion": "stretches Cs–S"}, {"frequency_cm-1": 141, "symmetry": "B3g", "relative_intensity": null, "raman_active": true, "kinetic_energy": "S 86%", "motion": "stretches Cs–S"}, {"frequency_cm-1": 153, "symmetry": "B2g", "relative_intensity": null, "raman_active": true, "kinetic_energy": "S 98%", "motion": "stretches Cs–S"}, {"frequency_cm-1": 157, "symmetry": "B1u (∥ c)", "relative_intensity": 81, "raman_active": false, "kinetic_energy": "S 88%", "motion": "stretches Cs–S"}, {"frequency_cm-1": 160, "symmetry": "Ag", "relative_intensity": null, "raman_active": true, "kinetic_energy": "S 90%", "motion": "stretches Cs–S"}, {"frequency_cm-1": 187, "symmetry": "B2g", "relative_intensity": null, "raman_active": true, "kinetic_energy": "S 98%", "motion": "stretches Cs–S"}, {"frequency_cm-1": 187, "symmetry": "B3u (∥ a)", "relative_intensity": 6, "raman_active": false, "kinetic_energy": "S 97%", "motion": "stretches Cs–S"}]}, "ground_state": {"method": "r²SCAN+rVV10", "program": "dft", "energy_above_hull_meV_per_atom": 0, "magnetic_order": "none"}, "notes_on_the_results": {"notes": ["The second strongest line, at 120 cm⁻¹, is 95% as strong as the strongest, so a small error could make them change places.", "The Born charges, as means over directions and each element's atoms, are 1.19 for Cs and −2.39 for S."]}, "run_times": {"this_property": ["r²SCAN+rVV10 finite-difference Γ-point phonons with their ground state (12 atoms, 36 k-points): 36 s on 16 vCPUs (AMD EPYC).", "r²SCAN DFPT permittivity and Born charges with their ground state (12 atoms, 36 k-points, further k-points of its own for the field's response): 14 s on 16 vCPUs (AMD EPYC).", "Together these used 13 vCPU-minutes."]}}